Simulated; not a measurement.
{"series": "NH* → H* + N* on Mo(110)", "what_changes": "the layer that covers the face", "about": "These values are gathered from the members' own records, and the series may have further members that aren't given here. A pair of members is compared in the methods that have both. The methods disagree on it if two put it in opposite orders, each by more than any stated margin, and it's otherwise too close to tell if one is within that margin. Signs are counted likewise. A percentage is null where the mean size is within the margin. Agreement between methods doesn't show that they're right.", "quantities": [{"quantity": "the top above the reactants, in eV", "methods_and_checks": ["Plane-wave PAW DFT. rev-vdW-DF2 made the structures and vibrations, from starts that learned potentials proposed, and r²SCAN+rVV10, optB88-vdW and RPBE are single points on those structures. optB88-vdW is close kin to rev-vdW-DF2, so their agreement shows little. RPBE has no dispersion, so it binds large fragments too weakly, to the slab and to each other. A star marks what is adsorbed. Energies are electronic, with no zero-point energy unless they say so. PET-MAD ran with D3 dispersion. A covered cell keeps its whole layer, and no barrier to getting through that is counted. Against 15 barriers of small molecules on Ru, Rh, Ir and NiAl, derived from measurements (three are those of functionals that match molecular beams, one of them RPBE), the mean absolute error was 0.41 eV (46% of the mean size) in rev-vdW-DF2, 0.50 (55%) in r²SCAN+rVV10, 0.35 (39%) in optB88-vdW and 0.16 (18%) in RPBE. On average rev-vdW-DF2 put the 7 from the gas 0.56 eV (77%) too low, the 5 splittings on the surface 0.29 eV (31%) too low and the 3 recombinations 0.28 eV (22%) too high. In rev-vdW-DF2, 29 differences between them of over 0.2 eV (0.87 on average) were 58% off, and 86% had the right sign. So rev-vdW-DF2 missed our pass mark (0.2 eV and 25%, with differences under 50% off and 85% right in sign). RPBE met it. Trends between faces are barely tested. No measured case had a halogen, a precursor or a large ligand, or was on Mo or a silicide. That check is of clean faces. Among spectators only two values were checked, water's binding among O on Ru and CO's barrier to burning among O on Rh (with 0.44 of a layer, against the measured 0.5), and the mean absolute error was 0.18 eV (20% of the mean size) in rev-vdW-DF2, 0.33 (37%) in r²SCAN+rVV10, 0.18 (21%) in optB88-vdW and 0.27 (30%) in RPBE. These are too few for a pass."], "members": [{"member": "none", "rev-vdW-DF2": 1.16, "r²SCAN+rVV10": 1.21, "optB88-vdW": 1.22, "RPBE": 1.19}, {"member": "NH*, 8 in the cell, or 7.1 a nm²", "note": "Its own record lists doubts. ", "rev-vdW-DF2": 1.21, "r²SCAN+rVV10": 1.2, "optB88-vdW": 1.25, "RPBE": 1.23}, {"member": "NH*, 14 in the cell, or 12.5 a nm²", "note": "Its own record lists doubts. ", "rev-vdW-DF2": 1.37, "r²SCAN+rVV10": 1.43, "optB88-vdW": 1.43, "RPBE": 1.41}], "agreement": {"margin": 0.05, "all methods but RPBE": {"on_each_member's_sign": {"agree": 3, "disagree": 0}, "on_each_pair's_order": {"agree": 2, "disagree": 0, "too_close_to_tell": 1}}, "all methods": {"on_each_member's_sign": {"agree": 3, "disagree": 0}, "on_each_pair's_order": {"agree": 2, "disagree": 0, "too_close_to_tell": 1}}, "r²SCAN+rVV10 against rev-vdW-DF2": {"on_each_member's_sign": {"agree": 3, "disagree": 0}, "on_each_pair's_order": {"agree": 2, "disagree": 0, "too_close_to_tell": 1}, "mean_difference": 0.0333, "mean_absolute_difference_as_percent_of_the_mean_size": 3.2, "mean_absolute_difference_in_changes_between_members_as_percent_of_their_mean_size": 33.3}, "optB88-vdW against rev-vdW-DF2": {"on_each_member's_sign": {"agree": 3, "disagree": 0}, "on_each_pair's_order": {"agree": 2, "disagree": 0, "too_close_to_tell": 1}, "mean_difference": 0.0533, "mean_absolute_difference_as_percent_of_the_mean_size": 4.3, "mean_absolute_difference_in_changes_between_members_as_percent_of_their_mean_size": 9.5}, "RPBE against rev-vdW-DF2": {"on_each_member's_sign": {"agree": 3, "disagree": 0}, "on_each_pair's_order": {"agree": 2, "disagree": 0, "too_close_to_tell": 1}, "mean_difference": 0.03, "mean_absolute_difference_as_percent_of_the_mean_size": 2.4, "mean_absolute_difference_in_changes_between_members_as_percent_of_their_mean_size": 9.5}}}]}